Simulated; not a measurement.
{"formula": "Sc4PtAu3", "space_group": "Pmm2", "property": "optical response and colour of a metal", "method": {"name": "r²SCAN", "program": "dft", "known_error": "In our tests on 21 metals, its reflectance near 633 nm missed the measured one by 4 percentage points in the median, but by 19 to 28 in copper, TiN and AuAl₂, and in an earlier test by 38 in VN."}, "notes": ["The spectrum is that of independent particles, without local fields or spin–orbit coupling. The free electrons' damping isn't calculated, but taken as 0.1 eV. The transitions between bands are smeared by 0.1 eV, and their lifetimes, which would smooth peaks and dips, are left out.", "A reflectance is a flat surface's at normal incidence, and the colour is that of its mirror reflection in daylight. They and ε are means over polarisations. The film is free-standing and has that mean ε, and the sunlight is AM1.5G. The sphere is far smaller than the wavelength, and a value for a range is a mean over photon energy. The dip is the lowest clear local minimum from 390 to 750 nm, and its place is only rough.", "r²SCAN puts the filled d bands of Au too high, so any transitions from them begin too low, in a true metal by some tenths of an eV.", "The lowest plasmon is taken as the first energy at which ε₁ rises through zero with an ε₂ under 2, or under 5 if that zero is sharp. The strongest peak of energy loss can lie far higher. Over 8 eV ε₁ often grazes zero, so the plasmon can be many eV wide, and another zero could have counted. Its energy hasn't been tested against measurement."], "caution": "The crystal's structure or ground state is in some doubt; see the notes after the results.", "values": {"unscreened_plasma_energy_of_free_electrons_eV": 3.76, "least_unscreened_plasma_energy_over_polarisations_eV": 3.13, "polarisation_of_plasmon_and_onset": "along a", "lowest_plasmon_eV": 12.18, "interband_onset_eV": null, "reflectance_percent": {"450 nm": 38, "550 nm": 52, "633 nm": 59, "650 nm": 60}, "permittivity_at_633_nm": {"ε1": -6.3, "ε2": 13}, "dip_in_reflectance": {"wavelength_nm": 400, "reflectance_percent": 37}, "interband_ε2": {"0.5 eV": 64, "0.75 eV": 55, "1 eV": 44, "1.25 eV": 27, "1.5 eV": 19, "2 eV": 13, "3 eV": 8.9, "5 eV": 8.6}, "plasmonic_quality_−ε1/ε2_at_633_nm": 0.47, "colour_CIELAB": {"L*": 77, "a*": 1, "b*": 14, "C*": 14}, "sunlight_absorbed_by_an_opaque_piece_percent": 40, "daylight_through_a_10_nm_film_percent": 38, "width_of_hyperbolic_range_eV": 0.0, "absorption_of_a_small_sphere_in_water_um2_per_um3": {"400 to 700 nm": 23, "700 to 1350 nm": 5.5}, "mean_interband_ε2_from_800_to_2500_nm": 41}, "structure": {"cell": {"a": 3.4, "b": 4.468, "c": 10.328}, "sites": [["Sc", "1a", 0, 0, 0], ["Sc", "1b", 0, 0.5, 0.2931], ["Sc", "1c", 0.5, 0, 0.5177], ["Sc", "1d", 0.5, 0.5, 0.7897], ["Pt", "1a", 0, 0, 0.7393], ["Au", "1b", 0, 0.5, 0.5617], ["Au", "1c", 0.5, 0, 0.2404], ["Au", "1d", 0.5, 0.5, 0.0618]], "relaxed_in": "r²SCAN", "starting_structure": "a guess, made by putting other elements into another crystal's structure, and relaxing or resizing it with learned potentials"}, "ground_state": {"method": "r²SCAN", "program": "dft", "energy_above_hull_meV_per_atom": 4, "magnetic_order": "none"}, "notes_on_the_results": {"notes": ["The free electrons' plasma energy is 3.76 eV (4.1 along a, 3.9 along b and 3.1 along c). The plasmon is given for light polarised along a, where the crystal conducts best. That polarisation's ε₁ first rises through zero at 3.08 eV, but with an ε₂ of 8.6 that is too damped to count as a plasmon. The lowest zero that is sharp, or has little loss, is the plasmon at 12.18 eV.", "For light polarised along a, the ε₂ of the transitions between bands is already over 1 at 0.3 eV, the lowest energy that is looked at, so no onset is given. A clear window, in which it stays under 1 just above the plasmon, is looked for only where the plasmon lies under 5 eV.", "At 633 nm, by axis, ε is −9.3 + 11i along a, −2.9 + 12i along b and −6.6 + 17i along c. Depending on the polarisation, it reflects 66% along a, 51% along b and 60% along c, a contrast of 15 points.", "The absorption of a small sphere of it in water has no strong, clear peak between 0.5 and 5 eV, but rises to 53 μm² per μm³ by 5 eV. The sphere's plasmon needs ε₁ near −3.5 and a small ε₂.", "From 3.22 eV to 4.74 eV, ε₁ is negative for one polarisation and positive for another, and that is the widest of several such stretches. But to count as hyperbolic it has to be larger in size than ε₂ in both, and no such range is 0.05 eV wide. Within that stretch it comes nearest at 4.48 eV, where ε is −1.2 + 6.5i along a, 2.4 + 8.4i along b and 2.2 + 8.5i along c.", "The remaining notes are on the crystal's structure and ground state.", "Learned potentials relaxed some other structures of this formula and put them higher, and DFT didn't calculate them, so one may still be lower."]}, "run_times": {"this_property": ["r²SCAN single point with independent-particle optics (8 atoms, 378 k-points, 189-point k-mesh for the optics, 133 bands, k·p interpolation between the k-points): 1.7 min on 4 vCPUs (AMD EPYC)."]}}